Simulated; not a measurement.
{"formula": "Ba2Ag3Au4In", "space_group": "P-4m2", "property": "relaxed structure and formation energy", "method": {"name": "r²SCAN", "program": "dft", "known_error": "On alloys and other crystals with few anions or none in our tests, it missed measured formation enthalpies by 0.05 eV per atom and volumes by 1.5% on average. Its competing phases and elements may have used any of our builds. Put on one zero, their energies agreed within 0.13 meV per atom in nine of ten, but about one magnetic run in fifty ended in another state."}, "notes": ["A learned potential took the relaxation's first steps, and DFT finished it. No distortion of lower symmetry was looked for, except any that an order of spins or orbitals brings, so the crystal may be unstable against one.", "The values with spin–orbit coupling rest on a further run, with no atom moved. All the others leave it out.", "The hull is built from a list of measured and predicted phases of these elements, in the same method. Most of those were relaxed by a learned potential and then loosely by DFT, which in a few left the potential's cell as it was.", "In our tests the cohesive energies of 22 transition metals missed by 0.4 eV per atom on average, and a compound carries its elements' errors in proportion.", "The states at the Fermi level are averaged over about 0.1 eV.", "A label such as Ag1 counts that element's sites, in the structure's order.", "The formation energy is relative to bcc Ba, fcc Ag, fcc Au and tetragonal In.", "Our list of phases has no other structure of this formula, so none was compared."], "structure": {"cell": {"a": 4.781, "c": 11.05}, "sites": [["Ba", "2g", 0, 0.5, 0.2654], ["Ag", "1a", 0, 0, 0], ["Ag", "2g", 0, 0.5, 0.6258], ["Au", "1c", 0.5, 0.5, 0.5], ["Au", "1d", 0, 0, 0.5], ["Au", "2g", 0, 0.5, 0.8703], ["In", "1b", 0.5, 0.5, 0]], "relaxed_in": "r²SCAN", "before_relaxation": {"source": "a calculated one from the Alexandria database", "space_group": "P-4m2", "cell": {"a": 4.847, "c": 11.127}, "sites": [["Ba", "2g", 0, 0.5, 0.2663], ["Ag", "1a", 0, 0, 0], ["Ag", "2g", 0, 0.5, 0.6253], ["Au", "1c", 0.5, 0.5, 0.5], ["Au", "1d", 0, 0, 0.5], ["Au", "2g", 0, 0.5, 0.87], ["In", "1b", 0.5, 0.5, 0]]}}, "values": {"formation_energy_eV_per_atom": -0.45, "energy_above_hull_meV_per_atom": 82, "cohesive_energy_eV_per_atom": 3.33, "band_gap_eV": 0.0, "states_at_fermi_level_per_eV_per_atom": 0.32, "unenhanced_sommerfeld_coefficient_mJ_per_K2_per_mol_of_atoms": 0.75, "density_g_per_cm3": 9.87, "volume_Å3_per_atom": 25.25, "magnetic_order": "none", "formation_energy_with_spin_orbit_eV_per_atom": -0.443, "band_gap_with_spin_orbit_eV": 0.0, "states_at_fermi_level_with_spin_orbit_per_eV_per_atom": 0.33, "dimensions_of_bonding": 3, "is_polar": false, "nearest_neighbours_Å": {"Ag–Au": 2.7, "Au–In": 2.79, "Ba–Au": 3.53}, "neighbours": {"Ba": "8 Au (4 at 3.53 and 4 at 3.70 Å), 6 Ag (4 at 3.59 and 2 at 3.78 Å) and 2 In at 3.78 Å", "Ag1": "4 Au at 2.79 Å, 4 In at 3.38 Å and 4 Ba at 3.78 Å [distorted cuboctahedron]", "Ag2": "5 Au (1 at 2.70 and 4 at 2.77 Å) and 4 Ba at 3.59 Å", "Au1 and Au2": "4 Ag at 2.77 Å, 4 Au at 3.38 Å and 4 Ba at 3.53 Å", "Au3": "3 Ag (1 at 2.70 and 2 at 2.79 Å), 2 In at 2.79 Å and 4 Ba at 3.70 Å", "In": "4 Au at 2.79 Å, 4 Ag at 3.38 Å and 4 Ba at 3.78 Å [distorted cuboctahedron]"}, "lowest_mixture_of_other_formulas": [{"formula": "BaAu2", "space_group": "P6/mmm", "share_of_atoms": 0.45, "formation_energy_eV_per_atom": -0.816, "structure_is_from": "the Materials Project"}, {"formula": "Ag", "share_of_atoms": 0.3}, {"formula": "BaAu2In2", "space_group": "Pnma", "share_of_atoms": 0.25, "formation_energy_eV_per_atom": -0.658, "structure_is_from": "the Materials Project"}], "energy_above_that_mixture_meV_per_atom": 82}, "notes_on_the_results": {"notes": ["No lower state came from starting with parallel spins."]}, "run_times": {"relaxation_and_ground_state": ["The learned potential PET-MAD, first guess at the structure, which DFT may not use (10 atoms): 12 s on 4 vCPUs (AMD EPYC).", "r²SCAN single point, 5 runs (10 atoms): from 18 s (36 k-points, spin-polarised) to 65 s (384 k-points) on 4 vCPUs (Intel Xeon), summing to 3.1 min.", "r²SCAN relaxation (10 atoms, 144 k-points, 5 steps): 58 s on 4 vCPUs (Intel Xeon).", "r²SCAN single point with band energies (10 atoms, 192 k-points, bands at 101 k-points): 18 s on 16 vCPUs (AMD EPYC).", "r²SCAN single point with density of states (10 atoms, 72 k-points, 576-point k-mesh for the density of states): 40 s on 4 vCPUs (Intel Xeon).", "r²SCAN+SOC single point with density of states (10 atoms, 72 k-points, 576-point k-mesh for the density of states): 30 s on 16 vCPUs (AMD EPYC).", "Together these used 33 vCPU-minutes."]}}